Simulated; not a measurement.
{"formula": "Cr3Rh3Ir2", "space_group": "Immm", "property": "Mössbauer parameters", "of": {"nucleus": "193Ir"}, "method": {"name": "r²SCAN", "program": "dft", "known_error": "These runs use the DFT code's usual PAW data, as the ground state did."}, "notes": ["The hyperfine field rests on the calculated magnetic order, leaves out its orbital and dipolar parts, which can be as large, and isn't given as a value. It has hardly been tested at this nucleus, and may be several times off.", "Spin–orbit coupling is left out, which can move the gradients at and beside Ir. In our tests it moved some heavy elements' by next to nothing, and Bi's in Bi₂Se₃ by over half.", "The gradients are those of the magnetic state, whose order, uneven filling of the orbitals or slight distortion can give a site a gradient or an asymmetry that the structure's symmetry forbids.", "The remaining notes are on the crystal's structure and ground state.", "r²SCAN puts the magnetic metals Cr, Fe and Co too low in energy beside many of their compounds, so one that has been made can seem unstable, most of all where that element is among its competing phases.", "r²SCAN can give a metal moments that are too large, or that the real one lacks, and can choose the wrong order.", "r²SCAN's large moments on Cr made several metals' volumes over 5% too large in our tests."], "structure": {"cell": {"a": 3.759, "b": 3.819, "c": 15.276}, "sites": [["Cr", "2a", 0, 0, 0], ["Cr", "4j", 0.5, 0, 0.3732], ["Rh", "2c", 0.5, 0.5, 0], ["Rh", "4j", 0.5, 0, 0.125], ["Ir", "4i", 0, 0, 0.2515]], "relaxed_in": "r²SCAN", "starting_structure": "a calculated one from the Alexandria database"}, "values": {"sites": {"Ir": {"isomer_shift_mm_per_s": 0.95, "quadrupole_splitting_mm_per_s": 1.75, "Vzz_1e21_V_per_m2": 11.4, "asymmetry": 0.04, "Vzz_axis": "along c", "contact_hyperfine_field_T": null}}}, "ground_state": {"method": "r²SCAN", "program": "dft", "energy_above_hull_meV_per_atom": 46, "magnetic_order": "ferrimagnetic"}, "notes_on_the_results": {"notes": ["The parameters are for atoms at rest. Velocities are for the γ ray of 73 keV. The splitting has the sign of eQVzz, for the ground level's tabulated quadrupole moment Q of +751 mb (Stone, IAEA, INDC(NDS)-0833, 2021).", "At Ir the calculation gives a contact hyperfine field of −64.6 T, counted as positive along the crystal's net spin moment.", "By Löwdin's projections in the DFT code, Ir's d orbitals hold 7.90 electrons, and dxy + dx²−y² − (dxz + dyz)/2 − dz² is −0.05, with z along the axis of Vzz. These counts move charge from anions to cations, so they compare only between sites with like neighbours, and to about 0.03 electron. A positive imbalance makes Vzz more positive, but uneven p orbitals, which aren't counted, often outweigh it.", "The isomer shift is against Ir metal, from the density at the nucleus by a straight line that is fitted to the measured shifts of 7 sites. So few sites make the known error itself unsure, and five of them are complex ions, which we calculated in salts of our own choice."]}, "run_times": {"this_property": ["r²SCAN single point with electric field gradients (8 atoms, 3,888 k-points, spin-polarised): 73 s on 16 vCPUs (Intel Xeon).", "r²SCAN single point with electric field gradients on a coarser k-mesh as a check (8 atoms, 1,728 k-points, spin-polarised): 59 s on 16 vCPUs (Intel Xeon).", "r²SCAN single point (8 atoms, 800 k-points, spin-polarised): 90 s on 16 vCPUs (Intel Xeon).", "Together these used 59 vCPU-minutes."]}}